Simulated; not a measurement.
{"formula": "NaCuCl3", "space_group": "P-1", "property": "band gap", "method": {"name": "HSE06, without phonons or spin–orbit coupling", "program": "dft", "known_error": "In our tests on 44 magnetic insulators of 3d metals, HSE06 missed the measured gap, mostly an edge of absorption, by 0.7 eV on average, and was usually too wide."}, "notes": ["Whether the gap is direct is judged in the zone of the magnetic cell, which is twice as large as the crystal's primitive cell and folds its bands.", "Excitations within a partly filled d shell can absorb light far below this gap.", "The remaining notes are on the crystal's structure and ground state.", "r²SCAN+rVV10 can choose the wrong magnetic order, or give one to a crystal that really has none."], "caution": "The crystal's structure or ground state is in some doubt; see the notes after the results.", "structure": {"cell": {"a": 3.906, "b": 6.842, "c": 8.948, "alpha": 101.89, "beta": 103.11, "gamma": 97.53}, "sites": [["Na", "2i", 0.2656, 0.2837, 0.0574], ["Cu", "2i", 0.0821, 0.861, 0.34], ["Cl", "2i", 0.1036, 0.4677, 0.7971], ["Cl", "2i", 0.2257, 0.193, 0.4784], ["Cl", "2i", 0.3695, 0.9378, 0.1568]], "relaxed_in": "r²SCAN+rVV10", "starting_structure": "a calculated one from the Alexandria database"}, "values": {"band_gap_eV": 2.93, "gap_type": "direct", "least_direct_gap_eV": 2.93, "sizes_of_the_largest_moments_within_atomic_spheres_μB": {"Cu": 0.65, "Cl": 0.15}}, "ground_state": {"method": "r²SCAN+rVV10", "program": "dft", "energy_above_hull_meV_per_atom": 36, "band_gap_eV": 1.23, "magnetic_order": "antiferromagnetic"}, "notes_on_the_results": {"notes": ["The remaining notes are on the crystal's structure and ground state.", "The crystal's relaxation moved far from the starting structure.", "Another structure of this formula, one built by analogy with a form of KCuCl₃, in space group P2_1/c, lies 7 meV per atom below the crystal."]}, "run_times": {"this_property": ["HSE06 single point with band energies (20 atoms, 20 k-points, bands at 9 k-points, spin-polarised): 3.1 min on 16 vCPUs (Intel Xeon)."]}}